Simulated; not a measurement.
{"formula": "V3O7", "space_group": "P1", "property": "orbital make-up of the electronic states", "method": {"name": "r²SCAN+U+rVV10 (U = 1 eV on V), with Löwdin's projections of the states", "program": "our DFT code", "known_error": "In our tests on eleven compounds of Cr to Ni, VASP's U, which acts on other orbitals than our DFT code's, gave the d states 1 to 9 points more of the valence edge, in one made the lowest empty state another band's, and moved the d states' centre up by up to 0.4 eV and the anion's p down by up to 0.6 in the five where those were compared, while another choice of orbitals often changes a share by 10 to 60% of itself."}, "notes": ["Our DFT code projects the states on free atoms' orbitals, made orthogonal by Löwdin's method, and our own script averages over energy, so counts and shares are approximate.", "A shell's centre is the mean energy of the middle 80% of its filled states, over all its element's atoms, and its marks are the means around their 10% and 90% points. Its count includes its share of the bonds, so a formally empty shell has one too.", "What a shell has below the lowest energy that is counted, as in the 2s bands of N, O and F, is left out, so its count can be short.", "Energies are from the valence-band top, and states are counted down to −12 eV. A shell may have gaps between its marks, so its centre is a mean and needn't be a level. Weight in a distant band can pull a mark far out, and the centre too.", "The U lowers the filled states of the shell that it acts on and raises the empty ones, so these figures depend on its size.", "The shares of the highest filled and the lowest empty state are means over any states that are degenerate with them. Those within 0.3 eV can differ, since a flatter band nearby can outweigh that state.", "The rest of the states lies in shells that aren't named, such as most elements' outer s, or in no orbital, as between the atoms. Most metals' empty p shells aren't projected on, so their neighbours' counts and shares take in part of that weight.", "The remaining notes are on the crystal's structure and ground state.", "r²SCAN+U+rVV10 can choose the wrong magnetic order, or give one to a crystal that really has none.", "A U can give moments to a compound with one d electron that really has none, as it does the metal SrVO₃, and VO₂, whose ions really pair."], "caution": "The crystal's structure or ground state is in some doubt; see the notes after the results.", "values": {"filled_shells": {"V 3d": {"electrons_per_atom": 2.9, "centre_eV": -4.54, "lower_mark_eV": -6.3, "upper_mark_eV": -1.5}, "O 2p": {"electrons_per_atom": 4.7, "centre_eV": -4.04, "lower_mark_eV": -6.2, "upper_mark_eV": -2.3}}, "shares_within_0.3_eV_of_the_valence_band_top_percent": {"V 3d": 83, "O 2p": 15, "the rest": 2}, "shares_within_0.3_eV_of_the_conduction_band_bottom_percent": {"V 3d": 87, "O 2p": 11, "the rest": 2}, "shares_of_the_highest_filled_state_percent": {"V 3d": 82, "O 2p": 17, "the rest": 1}, "shares_of_the_lowest_empty_state_percent": {"V 3d": 87, "O 2p": 12, "the rest": 2}, "other_spins_edge_below_the_valence_band_top_eV": 0.08, "other_spins_edge_above_the_conduction_band_bottom_eV": 0.05, "top_and_bottom_have_opposite_spins": true}, "structure": {"cell": {"a": 9.545, "b": 10.013, "c": 10.137, "alpha": 61.38, "beta": 84.43, "gamma": 81.53}, "sites": [["V", "1a", 0, 0, 0], ["V", "1a", 0.0229, 0.5105, 0.5143], ["V", "1a", 0.0804, 0.4747, 0.0275], ["V", "1a", 0.1378, 0.8082, 0.3682], ["V", "1a", 0.1885, 0.8518, 0.8483], ["V", "1a", 0.2206, 0.3231, 0.3216], ["V", "1a", 0.2942, 0.9831, 0.0899], ["V", "1a", 0.3294, 0.4324, 0.5072], ["V", "1a", 0.3699, 0.5608, 0.9536], ["V", "1a", 0.4926, 0.7602, 0.4196], ["V", "1a", 0.5346, 0.8977, 0.8425], ["V", "1a", 0.5735, 0.3231, 0.2737], ["V", "1a", 0.6444, 0.994, 0.045], ["V", "1a", 0.6755, 0.4633, 0.5141], ["V", "1a", 0.7234, 0.5147, 0.9905], ["V", "1a", 0.7856, 0.8335, 0.3327], ["V", "1a", 0.8417, 0.8066, 0.8585], ["V", "1a", 0.8645, 0.3295, 0.3529], ["O", "1a", 0.0326, 0.3948, 0.243], ["O", "1a", 0.0676, 0.3559, 0.972], ["O", "1a", 0.0977, 0.9608, 0.1769], ["O", "1a", 0.1108, 0.8813, 0.4745], ["O", "1a", 0.1563, 0.3641, 0.4782], ["O", "1a", 0.1753, 0.652, 0.8896], ["O", "1a", 0.1868, 0.9599, 0.676], ["O", "1a", 0.2039, 0.5991, 0.4896], ["O", "1a", 0.2042, 0.9755, 0.9376], ["O", "1a", 0.2435, 0.1474, 0.3779], ["O", "1a", 0.2715, 0.4188, 0.1157], ["O", "1a", 0.3094, 0.1455, 0.0682], ["O", "1a", 0.3281, 0.8306, 0.2849], ["O", "1a", 0.3606, 0.3064, 0.6723], ["O", "1a", 0.38, 0.765, 0.9008], ["O", "1a", 0.3903, 0.3806, 0.3547], ["O", "1a", 0.4218, 0.5147, 0.8283], ["O", "1a", 0.435, 0.8064, 0.5441], ["O", "1a", 0.4711, 0.9401, 0.0113], ["O", "1a", 0.4835, 0.5479, 0.463], ["O", "1a", 0.4993, 0.0225, 0.6772], ["O", "1a", 0.5331, 0.4926, 0.0715], ["O", "1a", 0.5507, 0.1605, 0.2992], ["O", "1a", 0.5981, 0.8973, 0.2471], ["O", "1a", 0.6197, 0.1696, 0.99], ["O", "1a", 0.6657, 0.3443, 0.4237], ["O", "1a", 0.6659, 0.7208, 0.8728], ["O", "1a", 0.6744, 0.3543, 0.6864], ["O", "1a", 0.6948, 0.666, 0.473], ["O", "1a", 0.7135, 0.9532, 0.885], ["O", "1a", 0.7464, 0.4423, 0.8837], ["O", "1a", 0.7721, 0.3582, 0.1851], ["O", "1a", 0.794, 0.9518, 0.3895], ["O", "1a", 0.8295, 0.919, 0.1256], ["O", "1a", 0.8677, 0.4563, 0.4395], ["O", "1a", 0.8853, 0.8517, 0.6915], ["O", "1a", 0.8933, 0.5984, 0.9853], ["O", "1a", 0.9144, 0.1592, 0.4647], ["O", "1a", 0.9377, 0.1663, 0.8882], ["O", "1a", 0.9681, 0.725, 0.3726], ["O", "1a", 0.9721, 0.4694, 0.679], ["O", "1a", 0.9956, 0.8572, 0.9214]], "relaxed_in": "r²SCAN+U+rVV10 (U = 1 eV on V)", "starting_structure": "a calculated one from the Alexandria database"}, "ground_state": {"method": "r²SCAN+U+rVV10", "program": "our DFT code", "energy_above_hull_meV_per_atom": 125, "magnetic_order": "ferrimagnetic"}, "notes_on_the_results": {"notes": ["The remaining notes are on the crystal's structure and ground state.", "The crystal's relaxation moved far from the starting structure.", "The crystal's relaxation began in space group P31c with 60 atoms in the primitive cell, and didn't keep that symmetry.", "Another structure of this formula, one from the Materials Project in space group C2/c, lies 118 meV per atom below the crystal.", "The electrons with a U may settle in several states, and this is the lowest that a search found in this cell."]}, "run_times": {"this_property": ["Our DFT code, r²SCAN+U+rVV10 single point with density of states (60 atoms, 48 k-points, 294-point k-mesh for the density of states, spin-polarised): 44 min on 16 vCPUs (Intel Xeon)."]}}